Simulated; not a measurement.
{"series": "The intrinsic stacking fault on (1 1 1) in fcc Ni(1−x)Al(x)", "what_changes": "the composition", "about": "These values are gathered from the members' own records, and the series may have further members that aren't given here. A pair of members is compared in the methods that have both. The methods disagree on it if two put it in opposite orders, each by more than any stated margin, and it's otherwise too close to tell if one is within that margin. Signs are counted likewise. A percentage is null where the mean size is within the margin. Agreement between methods doesn't show that they're right.", "quantities": [{"quantity": "the fault's energy, in mJ/m²", "methods_and_checks": ["The changes from the pure host missed their check against six measured alloys, of Cu, Ag, Ni and Ge. All fell, as measured, but five fell too far, and the median error was 91% (19 mJ/m²). In Cu that can take the energy below zero, where the measured ones stay positive. The one semiconductor was GeSi, whose measured change is within its own error. Real alloys needn't be random."], "members": [{"member": "x = 0"}, {"member": "x = 0.083"}]}]}